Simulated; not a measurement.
{"formula": "BaEr2Te4", "space_group": "Pnma", "property": "effective masses", "method": {"name": "r²SCAN+rVV10 without spin–orbit coupling or phonons, as the bare bands' conductivity masses, averaged over each edge's carriers at 300 K", "program": "Our DFT code and BoltzTraP2 26.3.1", "known_error": "We have no test with 4f electrons in the core, and in our tests against HSE06 with spin–orbit coupling, r²SCAN's mean masses were 8% off for the electrons of 12 semiconductors and 13% off for the holes of nine, which were mostly too light."}, "notes": ["A carrier's mass is the harmonic mean over directions.", "The distance to the next band is the least at one k-point, among the states within 0.1 eV of the edge.", "Spin–orbit coupling on its heavy atoms can change the masses markedly.", "Real 4f levels, which are left out, can lie within the gap, and then take the place of a band edge.", "The remaining notes are on the crystal's structure and ground state.", "Er is calculated as trivalent, with its 4f electrons held in the core, so their moment and levels are left out. Its PAW file is pslibrary's, regenerated with an added f projector that was set by agreement with VASP.", "Without spin–orbit coupling, a narrow gap in r²SCAN+rVV10 of a compound of Sb, Te, Hg or Tl can be too wide as well as too narrow.", "With spin–orbit coupling a gap in r²SCAN+rVV10 is usually too narrow, so it needn't be nearer the real one than the gap without.", "The ground state's values with spin–orbit coupling are our DFT code's without it, plus the changes that VASP finds in r²SCAN, since our DFT code can't add it with our PAW files that hold 4f electrons in the core."], "caution": "The crystal's structure or ground state is in some doubt; see the notes after the results.", "values": {"electron_mass_mₑ": 0.41, "electron_masses_by_direction_mₑ": {"along b": 0.22, "along c": 0.58, "along a": 1.0}, "electron_density_of_states_mass_mₑ": 0.49, "effective_density_of_conduction_states_at_300_K_per_cm3": 8.6e+18, "conduction_bottom_at": "Γ", "distance_to_the_next_conduction_band_eV": 0.23, "hole_mass_mₑ": 0.5, "hole_masses_by_direction_mₑ": {"along a": 0.24, "along c": 0.91, "along b": 1.5}, "hole_density_of_states_mass_mₑ": 0.78, "effective_density_of_valence_states_at_300_K_per_cm3": 1.7e+19, "valence_top_at": "Γ", "distance_to_the_next_valence_band_eV": 0.07}, "structure": {"cell": {"a": 13.634, "b": 4.417, "c": 16.06}, "sites": [["Ba", "4c", 0.2381, 0.25, 0.1701], ["Er", "4c", 0.058, 0.25, 0.3905], ["Er", "4c", 0.0815, 0.25, 0.9037], ["Te", "4c", 0.091, 0.25, 0.5758], ["Te", "4c", 0.2959, 0.25, 0.8416], ["Te", "4c", 0.3736, 0.25, 0.5288], ["Te", "4c", 0.4722, 0.25, 0.2841]], "relaxed_in": "r²SCAN+rVV10", "starting_structure": "a measured one from the Crystallography Open Database"}, "ground_state": {"method": "r²SCAN+rVV10", "program": "our DFT code", "energy_above_hull_meV_per_atom": 0, "magnetic_order_without_4f_moments": "none"}, "notes_on_the_results": {"notes": ["The remaining notes are on the crystal's structure and ground state.", "The ground state's band edges weren't searched for again with spin–orbit coupling, so its gap with that may be too wide."]}, "run_times": {"this_property": ["Our DFT code, r²SCAN+rVV10 single point with band energies, 6 runs (28 atoms, 12 k-points): from 24 s (bands at 20 k-points) to 3.8 min (bands at 320 k-points) on 16 vCPUs (AMD EPYC), summing to 13 min.", "Our DFT code, r²SCAN+rVV10 single point with band energies (28 atoms, 12 k-points, bands at 1 k-point): 32 s on 4 vCPUs (AMD EPYC).", "BoltzTraP2, band interpolation and Boltzmann transport (28 atoms, 10 bands, 474 irreducible k-points): 6 s on 4 vCPUs (AMD EPYC).", "Together these used 3.5 vCPU-hours."]}}